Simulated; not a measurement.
{"formula": "TiW5", "space_group": "Cmmm", "property": "optical response and colour of a metal", "method": {"name": "r²SCAN", "program": "dft", "known_error": "In our tests on 21 metals, its reflectance near 633 nm missed the measured one by 4 percentage points in the median, but by 19 to 28 in copper, TiN and AuAl₂, and in an earlier test by 38 in VN."}, "notes": ["The spectrum is that of independent particles, without local fields or spin–orbit coupling. The free electrons' damping isn't calculated, but taken as 0.1 eV. The transitions between bands are smeared by 0.1 eV, and their lifetimes, which would smooth peaks and dips, are left out.", "A reflectance is a flat surface's at normal incidence, and the colour is that of its mirror reflection in daylight. They and ε are means over polarisations. The film is free-standing and has that mean ε, and the sunlight is AM1.5G. The sphere is far smaller than the wavelength, and a value for a range is a mean over photon energy.", "The lowest plasmon is taken as the first energy at which ε₁ rises through zero with an ε₂ under 2, or under 5 if that zero is sharp. The strongest peak of energy loss can lie far higher. Over 8 eV ε₁ often grazes zero, so the plasmon can be many eV wide, and another zero could have counted. Its energy hasn't been tested against measurement."], "caution": "The crystal's structure or ground state is in some doubt; see the notes after the results.", "structure": {"cell": {"a": 4.488, "b": 13.413, "c": 3.155}, "sites": [["Ti", "2a", 0, 0, 0], ["W", "2c", 0.5, 0, 0.5], ["W", "4i", 0, 0.3342, 0], ["W", "4j", 0, 0.1683, 0.5]], "relaxed_in": "r²SCAN", "starting_structure": "a calculated one from the Alexandria database"}, "values": {"unscreened_plasma_energy_of_free_electrons_eV": 6.28, "least_unscreened_plasma_energy_over_polarisations_eV": 6.08, "polarisation_of_plasmon_and_onset": "none, as they are those of the mean ε", "lowest_plasmon_eV": 15.76, "interband_onset_eV": null, "reflectance_percent": {"450 nm": 52, "550 nm": 54, "633 nm": 57, "650 nm": 58}, "permittivity_at_633_nm": {"ε1": -1.2, "ε2": 24}, "interband_ε2": {"0.5 eV": 66, "0.75 eV": 44, "1 eV": 34, "1.25 eV": 33, "1.5 eV": 32, "2 eV": 23, "3 eV": 19, "5 eV": 20}, "plasmonic_quality_−ε1/ε2_at_633_nm": 0.05, "colour_CIELAB": {"L*": 79, "a*": 1, "b*": 3, "C*": 3}, "sunlight_absorbed_by_an_opaque_piece_percent": 37, "daylight_through_a_10_nm_film_percent": 20, "width_of_hyperbolic_range_eV": 0.0, "absorption_of_a_small_sphere_in_water_um2_per_um3": {"400 to 700 nm": 12, "700 to 1350 nm": 4.2}, "mean_interband_ε2_from_800_to_2500_nm": 39}, "ground_state": {"method": "r²SCAN", "program": "dft", "energy_above_hull_meV_per_atom": 34, "magnetic_order": "none"}, "notes_on_the_results": {"notes": ["The free electrons' plasma energy is 6.28 eV (6.2 along a, 6.1 along b and 6.6 along c). The mean ε₁ first rises through zero at 2.18 eV, but with an ε₂ of 22 that is too damped to count as a plasmon. The lowest zero that is sharp, or has little loss, is the plasmon at 15.76 eV.", "Up to 8 eV, the mean ε₂ of the transitions between bands has a local peak of 22 at 5.4 eV. It is already over 1 at 0.3 eV, the lowest energy that is looked at, so no onset is given. A clear window, in which it stays under 1 just above the plasmon, is looked for only where the plasmon lies under 5 eV.", "At 633 nm, by axis, ε is −2.8 + 23i along a, 0.52 + 24i along b and −1.3 + 24i along c. Depending on the polarisation, it reflects 58% along a, 56% along b and 58% along c, a contrast of 2 points.", "The absorption of a small sphere of it in water has no strong, clear peak between 0.5 and 5 eV, but rises to 26 μm² per μm³ by 5 eV. The sphere's plasmon needs ε₁ near −3.5 and a small ε₂.", "From 4.71 eV to 5.11 eV, ε₁ is negative for one polarisation and positive for another, and that is the widest of several such stretches. But to count as hyperbolic it has to be larger in size than ε₂ in both, and no such range is 0.05 eV wide. Within that stretch it comes nearest at 5.01 eV, where ε is −1.7 + 19i along a, −0.48 + 20i along b and 1.9 + 21i along c.", "The remaining notes are on the crystal's structure and ground state.", "The crystal lies 34 meV per atom above another structure of this formula, one built by analogy with a form of TiTaW₄, in space group Cmmm too but with its atoms arranged differently."]}, "run_times": {"this_property": ["r²SCAN single point with independent-particle optics (6 atoms, 640 k-points, 160-point k-mesh for the optics, 102 bands, k·p interpolation between the k-points): 79 s on 4 vCPUs (AMD EPYC)."]}}